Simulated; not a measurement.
{"formula": "HfMn6Ge6", "space_group": "P6/mmm", "property": "altermagnetism and spin splitting", "method": {"name": "r²SCAN", "program": "dft", "known_error": "Its classing of a given order agreed with a second analysis for all 137 antiferromagnets in our tests, so it is as sure as the calculated order and structure."}, "notes": ["The values leave out spin–orbit coupling.", "The remaining notes are on the crystal's structure and ground state.", "r²SCAN can give a metal moments that are too large, or that the real one lacks, and can choose the wrong order."], "structure": {"cell": {"a": 5.092, "c": 8.13}, "sites": [["Hf", "1a", 0, 0, 0], ["Mn", "6i", 0.5, 0, 0.2492], ["Ge", "2c", "1/3", "2/3", 0], ["Ge", "2d", "1/3", "2/3", 0.5], ["Ge", "2e", 0, 0, 0.3387]], "relaxed_in": "r²SCAN", "starting_structure": "a calculated one from the Materials Project"}, "values": {"is_altermagnet": false, "largest_spin_moment_within_a_sphere_μB": 2.42, "best_other_order_less_best_altermagnet_meV_per_magnetic_atom": -217}, "ground_state": {"method": "r²SCAN", "program": "dft", "energy_above_hull_meV_per_atom": 6, "magnetic_order": "antiferromagnetic"}, "notes_on_the_results": {"notes": ["In the calculated order, spins are parallel out to 2.55 Å, and opposed in all of the Mn–Mn pairs at 4.05 Å and in none at 4.08 Å. The real crystal's pattern can be another.", "It isn't an altermagnet, since a translation takes one spin's atoms to the other's, which makes the two spins' bands the same at every k-point. Of the orders that were searched, the best altermagnet lies 217 meV per Mn higher. That compares the best order of each sort on the structure and k-points of the search's rougher runs, and so leaves out what each gains by relaxing."]}}